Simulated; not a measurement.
{"formula": "FeNi2B", "space_group": "Pnma", "property": "orbital make-up of the electronic states", "method": {"name": "r²SCAN, with Löwdin's projections of the states", "program": "our DFT code", "known_error": "In our tests on 61 crystals, our DFT code and VASP agreed within 0.05 eV on a centre and 1 point on a share nine times in ten, but another choice of orbitals often changes a share by 10 to 60% of itself, and typically moves a centre by 0.1 eV, or by 0.3 for an early metal's d and 0.7 for a metal's p."}, "notes": ["Our DFT code projects the states on free atoms' orbitals, made orthogonal by Löwdin's method, and our own script averages over energy, so counts and shares are approximate.", "A shell's centre is the mean energy of the middle 80% of its filled states, over all its element's atoms, and its marks are the means around their 10% and 90% points. Its count includes its share of the bonds, so a formally empty shell has one too.", "Energies are from the Fermi level, and states are counted down to −12 eV, or −17 for B 2p. A shell may have gaps between its marks, so its centre is a mean and needn't be a level. Weight in a distant band can pull a mark far out, and the centre too.", "Densities of states are of both spins, and are converged to about 5%, except beside narrow peaks and in dips. Those at the Fermi level are averaged over about 0.1 eV, so beside a steep edge they take in its tail.", "The rest of the states lies in shells that aren't named, such as most elements' outer s, or in no orbital, as between the atoms. Most metals' empty p shells aren't projected on, so their neighbours' counts and shares take in part of that weight.", "The remaining notes are on the crystal's structure and ground state.", "r²SCAN puts the magnetic metals Cr, Fe and Co too low in energy beside many of their compounds, so one that has been made can seem unstable, most of all where that element is among its competing phases.", "r²SCAN can give a metal moments that are too large, or that the real one lacks, and can choose the wrong order."], "values": {"filled_shells": {"Fe 3d": {"electrons_per_atom": 6.6, "centre_eV": -3.29, "lower_mark_eV": -5.4, "upper_mark_eV": -0.9}, "Ni 3d": {"electrons_per_atom": 8.8, "centre_eV": -2.46, "lower_mark_eV": -4.7, "upper_mark_eV": -0.9}, "B 2p": {"electrons_per_atom": 2.9, "centre_eV": -4.87, "lower_mark_eV": -7.1, "upper_mark_eV": -1.8}}, "states_at_the_fermi_level_per_eV_per_atom": 0.53, "mean_states_per_eV_per_atom_in_ranges_from_the_fermi_level": {"−1.5 to 0 eV": 1.08, "−0.3 to 0 eV": 0.61, "0 to 0.3 eV": 0.41, "0 to 1.5 eV": 0.65}, "shares_at_the_fermi_level_percent": {"Ni 3d": 46, "Fe 3d": 34, "B 2p": 11, "the rest": 9}, "states_at_the_fermi_level_per_eV_per_atom_of_its_element": {"Fe 3d": 0.72, "Ni 3d": 0.49, "B 2p": 0.23}}, "structure": {"cell": {"a": 5.252, "b": 6.623, "c": 4.382}, "sites": [["Fe", "4c", 0.0291, 0.25, 0.1355], ["Ni", "8d", 0.1793, 0.0636, 0.6462], ["B", "4c", 0.3838, 0.25, 0.9155]], "relaxed_in": "r²SCAN", "starting_structure": "a calculated one, made by putting other elements into a structure from the Materials Project or the Crystallography Open Database and relaxing it with the learned potential PET-OMat"}, "ground_state": {"method": "r²SCAN", "program": "our DFT code", "energy_above_hull_meV_per_atom": 37, "magnetic_order": "ferromagnetic"}, "notes_on_the_results": {"notes": ["Within 1.5 eV of the Fermi level the density of states, per eV and atom and averaged over about 0.1 eV, is highest (1.95) at −1.40 eV. Within 1.5 eV of the Fermi level it is lowest (0.34) at +0.15 eV."]}, "run_times": {"this_property": ["Our DFT code, r²SCAN single point with density of states (16 atoms, 336 k-points, 1,950-point k-mesh for the density of states, spin-polarised): 1.9 min on 16 vCPUs (Intel Xeon)."]}}